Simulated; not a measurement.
{"formula": "Ta4MoFe", "space_group": "P4/mmm", "property": "magnetic moments under pressure", "method": {"name": "r²SCAN, from cells of slightly less and more volume with the shape and atoms relaxed, at 0 K", "program": "dft", "known_error": "In our tests of r²SCAN on three strongly magnetic metals, the net moment's fall with pressure was within 12% of the measured one in two of them, but three times too small in YFe₂, and in 29 crystals whose d ln m/d ln V was 1 or more, another meta-GGA found no magnetic order in half, and typically differed by a factor of two in the rest."}, "notes": ["The values leave out spin–orbit coupling.", "The remaining notes are on the crystal's structure and ground state.", "r²SCAN puts the magnetic metals Cr, Fe and Co too low in energy beside many of their compounds, so one that has been made can seem unstable, most of all where that element is among its competing phases.", "r²SCAN can give a metal moments that are too large, or that the real one lacks, and can choose the wrong order."], "values": {"log_moment_slope_with_log_volume": 2.39, "hydrostatic_bulk_modulus_GPa": 217}, "structure": {"cell": {"a": 3.176, "c": 9.739}, "sites": [["Ta", "2g", 0, 0, 0.347], ["Ta", "2h", 0.5, 0.5, 0.1638], ["Mo", "1a", 0, 0, 0], ["Fe", "1d", 0.5, 0.5, 0.5]], "relaxed_in": "r²SCAN", "starting_structure": "a calculated one from the Alexandria database"}, "ground_state": {"method": "r²SCAN", "program": "dft", "energy_above_hull_meV_per_atom": 17, "magnetic_order": "antiferromagnetic"}, "notes_on_the_results": {"notes": ["With 2% less and more volume (steps of 0.02 in ln V), and the shape and atoms relaxed, in the same magnetic order, the pressure changes by +4.52 and −4.16 GPa, which is a bulk modulus of 217 GPa. Each 1% of volume changes a by 0.32% and c by 0.36%.", "The integral of the spin density's size, which is 0.44 μB per atom, changes by −4.70% when squeezed and by +4.84% when stretched, so d ln m/d ln V is 2.39."]}, "run_times": {"this_property": ["r²SCAN relaxation in a fixed cell, 5 runs (12 atoms, 484 k-points, spin-polarised): from 26 s (1 step) to 60 s (4 steps) on 16 vCPUs (AMD EPYC), summing to 3.5 min."]}}